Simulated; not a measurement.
{"formula": "BiFe(SeO3)3", "space_group": "P2_12_12_1", "property": "surface energy and band edges", "of": {"face": "(0 0 1)", "termination": "Se, with O at 0.17 Å beneath it as cut"}, "method": {"name": "r²SCAN+U (U = 2.5 eV on Fe) on a slab, with HSE06 for the band edges that are marked so", "program": "dft", "known_error": "Magnets with a gap are untested, and on ten faces of other crystals ionisation energies were on average 0.8 eV too low in r²SCAN and 0.4 eV off in HSE06, and up to 1.7 and 1.1 too low. No slab in those tests had a U."}, "notes": ["The slab was started in the crystal's magnetic order, and no other was tried at the face.", "The band edges are the crystal's own, and leave out the face's states in the gap.", "The moments are sizes, for each element's outermost atoms, however deep those lie. Each is within a sphere whose radius is about 0.4 of its atom's shortest bond, so a change in that bond at the face changes the value by that alone.", "The cut breaks 6.0 Fe–O (2.03 to 2.10 Å) bonds per nm², for the two new faces together.", "With a U, the d or f electrons at a face may have several states, and no other was sought.", "The slab is bare and stoichiometric. A learned potential (PET-OMat) chose its cut and starting positions, from which r²SCAN+U relaxed it, with its middle held. A reconstruction may have been missed.", "The remaining notes are on the crystal's structure and ground state.", "In our tests on oxides, the gap in r²SCAN with a U missed measured ones by 0.5 eV on average, and was about as often too wide as too narrow.", "r²SCAN+U can choose the wrong magnetic order, or give one to a crystal that really has none."], "caution": "Some of these results are doubtful; see the notes after them.", "values": {"surface_energy_J_per_m2": 0.33, "ionisation_energy_eV": 6.8, "electron_affinity_eV": 4.08, "ionisation_energy_hse06_eV": 7.34, "electron_affinity_hse06_eV": 3.75, "gap_at_face_eV": 2.54, "empty_surface_states_below_conduction_bottom_eV": 0.18, "tensile_surface_stress_averaged_over_directions_N_per_m": -0.1, "outer_atoms_move_out_from_slab_middle_A": {"Se": 0.1}, "moment_within_spheres_of_topmost_atoms_μB": {"Fe": 3.78}, "their_moment_within_spheres_in_the_crystal_μB": {"Fe": 4.01}}, "structure": {"cell": {"a": 7.634, "b": 8.765, "c": 12.76}, "sites": [["Bi", "4a", 0.2158, 0.2091, 0.4701], ["Fe", "4a", 0.2473, 0.7758, 0.6705], ["Se", "4a", 0.0649, 0.4488, 0.6754], ["Se", "4a", 0.0748, 0.9014, 0.2226], ["Se", "4a", 0.0912, 0.4091, 0.9567], ["O", "4a", 0.0355, 0.6393, 0.6703], ["O", "4a", 0.0462, 0.3974, 0.5445], ["O", "4a", 0.0572, 0.0754, 0.1657], ["O", "4a", 0.0839, 0.6066, 0.9559], ["O", "4a", 0.1228, 0.3787, 0.0859], ["O", "4a", 0.1304, 0.8898, 0.5526], ["O", "4a", 0.1369, 0.338, 0.2973], ["O", "4a", 0.144, 0.8976, 0.7904], ["O", "4a", 0.1786, 0.7918, 0.1314]], "relaxed_in": "r²SCAN+U (U = 2.5 eV on Fe)", "starting_structure": "a calculated one from the Materials Project", "slab": {"atoms": 112, "thickness_A": 25.5, "surface_cell": {"a": 7.63, "b": 8.77, "gamma": 90.0}}}, "ground_state": {"method": "r²SCAN+U", "program": "dft", "energy_above_hull_meV_per_atom": 0, "magnetic_order": "antiferromagnetic"}, "notes_on_the_results": {"notes": ["Relaxing moves O atoms by up to 1.0 Å, so the values are of a face that has rearranged, and may no longer end as it was cut.", "The surface stress isn't converged with thickness: a thinner slab gives 0.2 N/m.", "The values leave out spin–orbit coupling, which takes the crystal's gap from 2.72 to 2.69 eV, and can move both band edges."]}, "run_times": {"this_property": ["The learned potential PET-OMat, first guess at the structure, which DFT may not use (56 atoms): 17 s on 4 vCPUs (AMD EPYC).", "The learned potential PET-OMat, screening and relaxations of candidate slabs, 6 runs: from 10 s (at most 96 atoms) to 35 min (at most 200 atoms, 12 faces) on 16 vCPUs, summing to 60 min.", "r²SCAN+U relaxation in a fixed cell, 5 runs (spin-polarised, cell with vacuum): from 4.1 min (56 atoms, 6 k-points, 10 steps) to 28 min (280 atoms, 2 k-points, 14 steps) on 16 vCPUs, summing to 66 min.", "r²SCAN+U single point, 8 runs (spin-polarised): from 32 s (56 atoms, 4 k-points, cell with vacuum) to 12 min (168 atoms, 6 k-points, cell with vacuum) on 16 vCPUs, summing to 24 min.", "r²SCAN+U single point (280 atoms, 6 k-points, spin-polarised, cell with vacuum): 9.9 min on 32 vCPUs (Intel Xeon).", "r²SCAN+U single point with band energies, 2 runs (spin-polarised): 36 s (56 atoms, 12 k-points, bands at 1 k-point) and 7.2 min (112 atoms, 9 k-points, bands at 20 k-points, cell with vacuum) on 16 vCPUs (Intel Xeon).", "r²SCAN+U single point with band energies (280 atoms, 6 k-points, bands at 11 k-points, spin-polarised, cell with vacuum): 32 min on 32 vCPUs (Intel Xeon).", "HSE06 single point with band energies (56 atoms, 8 k-points, bands at 1 k-point, spin-polarised): 3.2 min on 32 vCPUs (AMD EPYC).", "HSE06 single point (56 atoms, 4 k-points, spin-polarised, cell with vacuum): 3.0 min on 16 vCPUs (Intel Xeon).", "Together these used 67 vCPU-hours.", "These runs were for 3 cuts of its faces together."]}}